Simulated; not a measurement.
{"formula": "ScAgGa6", "space_group": "Cmmm", "property": "orbital make-up of the electronic states", "method": {"name": "r²SCAN, with Löwdin's projections of the states", "program": "our DFT code", "known_error": "In our tests on 61 crystals, our DFT code and VASP agreed within 0.05 eV on a centre and 1 point on a share nine times in ten, but another choice of orbitals often changes a share by 10 to 60% of itself, and typically moves a centre by 0.1 eV, or by 0.3 for an early metal's d and 0.7 for a metal's p."}, "notes": ["Our DFT code projects the states on free atoms' orbitals, made orthogonal by Löwdin's method, and our own script averages over energy, so counts and shares are approximate.", "A shell's centre is the mean energy of the middle 80% of its filled states, over all its element's atoms, and its marks are the means around their 10% and 90% points. Its count includes its share of the bonds, so a formally empty shell has one too.", "Energies are from the Fermi level, and states are counted down to −12 eV, or −17 for Sc 3d, Ga 4s and Ga 4p. A shell may have gaps between its marks, so its centre is a mean and needn't be a level. Weight in a distant band can pull a mark far out, and the centre too.", "Densities of states are of both spins, and are converged to about 5%, except beside narrow peaks and in dips. Those at the Fermi level are averaged over about 0.1 eV, so beside a steep edge they take in its tail.", "The rest of the states lies in shells that aren't named, such as most elements' outer s, or in no orbital, as between the atoms. Most metals' empty p shells aren't projected on, so their neighbours' counts and shares take in part of that weight.", "The d shell of Sc is wide enough to take in part of the neighbours' states, so its weight in the filled states and at the Fermi level can be too high."], "values": {"filled_shells": {"Sc 3d": {"electrons_per_atom": 2.0, "centre_eV": -2.17, "lower_mark_eV": -6.3, "upper_mark_eV": -0.3}, "Ag 4d": {"electrons_per_atom": 9.7, "centre_eV": -5.63, "lower_mark_eV": -6.6, "upper_mark_eV": -4.3}, "Ga 4s": {"electrons_per_atom": 1.2, "centre_eV": -5.95, "lower_mark_eV": -9.8, "upper_mark_eV": -1.4}, "Ga 4p": {"electrons_per_atom": 2.0, "centre_eV": -3.91, "lower_mark_eV": -8.7, "upper_mark_eV": -0.7}}, "states_at_the_fermi_level_per_eV_per_atom": 0.38, "mean_states_per_eV_per_atom_in_ranges_from_the_fermi_level": {"−1.5 to 0 eV": 0.39, "−0.3 to 0 eV": 0.36, "0 to 0.3 eV": 0.39, "0 to 1.5 eV": 0.45}, "shares_at_the_fermi_level_percent": {"Ga 4p": 51, "Sc 3d": 23, "Ga 4s": 19, "Ag 4d": 2, "the rest": 5}, "states_at_the_fermi_level_per_eV_per_atom_of_its_element": {"Sc 3d": 0.69, "Ag 4d": 0.06, "Ga 4s": 0.098, "Ga 4p": 0.26}}, "structure": {"cell": {"a": 6.495, "b": 9.793, "c": 4.477}, "sites": [["Sc", "2a", 0, 0, 0], ["Ag", "2b", 0.5, 0, 0], ["Ga", "4e", 0.25, 0.25, 0], ["Ga", "4h", 0.2943, 0, 0.5], ["Ga", "4j", 0, 0.201, 0.5]], "relaxed_in": "r²SCAN", "starting_structure": "a calculated one from the Alexandria database"}, "ground_state": {"method": "r²SCAN", "program": "our DFT code", "energy_above_hull_meV_per_atom": 127, "magnetic_order": "none"}, "notes_on_the_results": {"notes": ["Within 1.5 eV of the Fermi level the density of states, per eV and atom and averaged over about 0.1 eV, is highest (0.60) at +1.35 eV. Within 1.5 eV of the Fermi level it is lowest (0.34) at −0.30 eV."]}, "run_times": {"this_property": ["Our DFT code, r²SCAN single point with density of states (8 atoms, 392 k-points, 2,160-point k-mesh for the density of states): 18 s on 16 vCPUs (AMD EPYC)."]}}